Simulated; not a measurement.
{"formula": "CuInTe2", "space_group": "I-42d", "property": "an insulator's band gap by Slater's half-occupation idea, a semilocal stand-in for GW", "method": {"name": "the DFT-1/2 method, starting from the crystal as relaxed in r²SCAN+rVV10", "program": "VASP 6.6.1; Quantum ESPRESSO 7.5 for the free atoms' tabulated potentials", "run_in": "PBEsol-1/2", "in_general": "Ferreira, Marques and Teles's method (2008) adds to PBEsol the change in an atom's potential on losing half an electron, cut off to give the widest gap. It is self-consistent, without spin–orbit coupling. Against Tran and Blaha's measured gaps (2017), ours average 0.3 eV too wide for 32 semiconductors (at worst 1.0), and too narrow for five wide-gap oxides (0.5), seven wide-gap halides (1.0), and copper(I) oxide and halides (0.9). Quantum ESPRESSO's atomic code gives that change in the potential, and VASP the levels. Our own scripts trim the change, add it to the PAW data, choose the shells and radii, and find the band edges.", "caveats": ["The compounds of copper(I) that we compared with measurement have much Cu d at the top too. On average the gaps of three halides and an oxide came out 0.9 eV too narrow, and those of six chalcopyrites with S, Se or Te 0.3 eV.", "Its base functional and its rule for d shells were kept here partly because the alternatives overshot measured gaps further, and this crystal may have been among those compared."]}, "structure": {"cell": {"a": 6.199, "c": 12.415}, "sites": [["Cu", "4a", 0, 0, 0], ["In", "4b", 0, 0, 0.5], ["Te", "8d", 0.2156, 0.25, 0.125]], "relaxed_in": "r²SCAN+rVV10", "starting_structure": "a measured one from the Crystallography Open Database"}, "values": {"band_gap_in_PBEsol-1/2_in_eV": 0.97, "excess_of_the_least_direct_gap_over_the_band_gap_in_PBEsol-1/2_in_eV": 0}, "notes_on_the_results": {"notes": ["Band gap in PBEsol-1/2, by VASP, on the structure that r²SCAN+rVV10 gave: 0.97 eV, direct, at Γ.", "In plain PBEsol, the valence top's projection on the atoms' orbitals is 51% Te p and 42% Cu d. Half an electron was taken from each of Te 5p and Cu 3d.", "The radii were scanned on a coarser k-mesh, where plain PBEsol gives no gap. With Te 5p's potential cut off at 1.93, 2.25 and 2.64 Å, the gap is 0.85, 0.96 and 0.82 eV, against 0.34 without it, so 2.23 Å was taken, at the peak of a curve through those. With Cu 3d's potential cut off at 0.92, 1.08 and 1.26 Å, the gap is 0.93, 0.96 and 0.93 eV, against 0.45 without it, so 1.08 Å was taken.", "With the correction, the projection is 51% Te p and 43% Cu d at the valence top, and 43% In s, 26% Te s and 21% Te p at the conduction bottom. The compounds of copper(I) that we compared with measurement have much Cu d at the top too. On average the gaps of three halides and an oxide came out 0.9 eV too narrow, and those of six chalcopyrites with S, Se or Te 0.3 eV.", "Band gap in r²SCAN+rVV10 itself, by our DFT code in the ground state: 0.46 eV, direct, at Γ."]}, "run_times": {"this_calculation": ["VASP, PBEsol-1/2 ground state and band-edge search, with the coarser runs that choose the correction (8 atoms, 75 k-points): 5.2 min on 16 vCPUs (AMD EPYC)."]}}